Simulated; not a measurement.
{"formula": "GaAl7N8", "space_group": "Cm", "property": "a dopant's or impurity's charge states, levels and formation energy", "of": {"defect": "Ge on Al's site", "site": ["Al", "4b", 0.2511, 0.2502, 0.5008]}, "series": ["Guests on Al's site in GaAl7N8 (Cm)", "Ge on Al's site in different crystals"], "results": {"r²SCAN": {"method": {"name": "r²SCAN supercell at one k-point, searched from several starting structures in PBEsol, corrected for its size, and set against HSE06's band edges, with the energies of the states that are stable or nearly so from a larger supercell of 128 atoms", "program": "VASP 6.6.1 for the supercells and the alignment of the band edges, and our DFT code for the host's permittivities, gap in HSE06 and competing phases, with our own scripts for the search, the relaxations and the size correction", "known_error": "As it's run here, 16 levels of single donors were 0.12 eV from measured ones on average, or 39% of their mean depth. It gave no value for 4 more, which may be the harder ones. The tests of the method as it's run here weren't blind: the calculation, and our rules for which values count, were refined after results on those cases had been seen, though nothing was fitted to them. With earlier builds and no larger supercell, a blind test missed our pass mark on 20 donors, whose depths were 0.15 eV from measured ones on average (75% of the mean depth). Formation energies were checked only for 8 interstitial 3d metals in Si, and were 0.43 eV (16%) from measured ones on average, and mostly too low.", "formation_energies": "They are VASP's, all lowered by 0.10 eV, which is our DFT code's difference from it on single points at a charge of +1, each with its own elements. That is because VASP's PAW files here are lighter."}, "values": {"host_band_gap_in_HSE06_eV": 5.23, "stable_charges": null, "transition_levels": [{"charges": "+1/0", "above_valence_band_eV": null, "below_conduction_band_eV": null}, {"charges": "0/-1", "above_valence_band_eV": null, "below_conduction_band_eV": null}], "formation_energy_with_fermi_level_at_valence_band_top_eV": {"+1": -1.94, "0": null, "-1": 7.51, "-2": 13.4}, "formation_energy_with_fermi_level_in_mid_gap_eV": 0.67, "growth_for_these_energies": {"favours_the_defect": "most", "chemical_potentials_from_elements_at_0_K_eV": {"Ge": 0.0, "Al": -2.23}, "in_equilibrium_with": ["elemental Ge", "N₂ gas at 1000 K and 1 bar", "solid AlN from the Materials Project"]}, "unpaired_electrons": {"+1": 0, "0": 1, "-1": 0}}, "bader_charges": {"method": "Bader's partition of r²SCAN's density in our DFT code, on VASP's structures and spins, in units of e. They are usually much smaller than formal charges.", "by_the_cell's_charge": {"+1": {"guest": 2.06, "atom_that_it_replaces": 2.5, "nearest_neighbours": [{"element": "N", "count": 4, "mean_charge": -2.11, "in_the_perfect_crystal": -2.39}]}, "−1": {"guest": 1.0, "atom_that_it_replaces": 2.5, "nearest_neighbours": [{"element": "N", "count": 3, "mean_charge": -2.13, "in_the_perfect_crystal": -2.36}]}}}, "second_code": {"method": "Our DFT code repeated the stable states in r²SCAN as single points on VASP's structures and spins, with its own PAW files and its own energies of the elements. It then searched each for a lower electronic state, with the spin free and the atoms held. The structures, the band edges, any change in a larger supercell and any hydrogen-like estimate are taken from the first calculation, so those aren't checked. For a localised carrier only the closed shell at its structure was repeated, since its energy is taken from that.", "formation_energy_from_the_elements_in_mid_gap": {"VASP_eV": 3.0, "dft_eV": 2.9, "difference_as_percent": -3.2}, "search_by_charge": {"+1": "It found no state more than 0.05 eV lower.", "−1": "It found no state more than 0.05 eV lower."}}}, "HSE06": {"method": {"name": "HSE06 supercell at one k-point, with the atoms relaxed from where r²SCAN left them after a search in PBEsol, and corrected for its size, with r²SCAN's changes of energy in a larger supercell of 128 atoms", "program": "Our DFT code, after the semilocal runs in VASP 6.6.1, with our own scripts for the search, the relaxations and the size correction", "known_error": "As it's run here, 19 levels of single donors were 0.10 eV from measured ones on average, or 32% of their mean depth. It gave no value for 1 more, which may be the harder ones. The tests of the method as it's run here weren't blind: the calculation, and our rules for which values count, were refined after results on those cases had been seen, though nothing was fitted to them. With an earlier build of VASP, no larger supercell and the atoms held, a blind test missed our pass mark on 20 donors, whose depths were 0.13 eV from measured ones on average (59% of the mean depth)."}, "values": {"host_band_gap_eV": 5.23, "stable_charges": null, "transition_levels": [{"charges": "+1/-1", "above_valence_band_eV": null, "below_conduction_band_eV": null}]}}, "DD-RSH-CAM": {"method": {"name": "DD-RSH-CAM supercell at one k-point, with the atoms relaxed from where r²SCAN left them after a search in PBEsol, and corrected for its size, with r²SCAN's changes of energy in a larger supercell of 128 atoms", "program": "Our DFT code, after the semilocal runs in VASP 6.6.1, with our own scripts for the search, the relaxations and the size correction", "known_error": "As it's run here, 20 levels of single donors were 0.15 eV from measured ones on average, or 50% of their mean depth, and mostly too deep. The tests of the method as it's run here weren't blind: the calculation, and our rules for which values count, were refined after results on those cases had been seen, though nothing was fitted to them. With an earlier build of VASP, no larger supercell and the atoms held, a blind test missed our pass mark on 17 donors, whose depths were 0.19 eV from measured ones on average (79% of the mean depth)."}, "values": {"host_band_gap_eV": 5.99, "stable_charges": [1, -1], "transition_levels": [{"charges": "+1/-1", "above_valence_band_eV": 5.35, "below_conduction_band_eV": 0.64}]}}}, "agreement": "This defect has settled charges or levels only in DD-RSH-CAM, so no other functional confirms them.", "formation_energy_from_the_elements_in_mid_gap": {"about": "The guest comes from its element at 0 K, and any atom that it replaces returns to its own, so no compound limits their chemical potentials. The Fermi level is in the middle of HSE06's gap, and each method has its own lowest charge there. The elements have r²SCAN's structures and magnetic orders in each method, but for weak moments and moves worth under 0.05 eV, and any change that r²SCAN found in a larger supercell is added in each. Unless it's noted otherwise, the r²SCAN and rev-vdW-DF2 values are VASP's, shifted by our DFT code's difference from it on single points in r²SCAN. The HSE06 value comes from the same code and supercells as its levels, with no dispersion forces. The rev-vdW-DF2 value comes from single points in VASP on r²SCAN's structures and spins, at each charge within 0.5 eV of the lowest in r²SCAN. HSE06's and rev-vdW-DF2's formation energies haven't been checked against measurements.", "r²SCAN": {"program": "VASP, shifted towards our DFT code", "charge": 1, "energy_eV": 2.9}, "HSE06": {"program": "our DFT code", "charge": 1, "energy_eV": 2.79, "by_charge_with_fermi_level_at_valence_band_top_eV": {"+1": 0.18}}, "rev-vdW-DF2": {"program": "VASP, shifted towards our DFT code", "charge": 1, "energy_eV": 2.9}, "agreement": {"on_the_sign": "they agree", "spread_eV": 0.11, "spread_as_percent_of_the_mean_size": 4}}, "explaining_quantities": {"about": "These are for the first supercell, and the charges that came out stable, except those whose energy is only an estimate. Each functional relaxes from the last one's structure, and stops once it's predicted to gain under 8 meV more (16 in r²SCAN, after its first step), so distances may be a few hundredths of an Å off its own minimum, or still the last one's. One k-point can split bonds that should be equal, by as much as 6% for a soft centre in a narrow gap, and so a splitting of that size doesn't show a real distortion. A guest's move off its site may be false too. Orbitals are Kohn–Sham ones at the supercell's one k-point, which misses the band edges, and count from that functional's own valence-band top with no correction for the cell's charge, so they aren't transition levels. The nearest atoms needn't all be bonded.", "host_band_edges_on_r²SCAN's_structure_with_the_mean_potentials_aligned": {"r²SCAN": {"valence_band_top_eV": 0.0, "conduction_band_bottom_eV": 4.48}, "HSE06": {"valence_band_top_eV": -0.63, "conduction_band_bottom_eV": 4.59}}, "host_static_permittivity_in_r²SCAN_principal_values": [8.0, 8.0, 9.3], "r²SCAN": {"moments_and_shares": "within VASP's atomic spheres", "nearest_atoms_of_the_replaced_atom_Å": {"N": [1.88, 1.88, 1.89, 1.9]}, "by_charge": {"+1": {"is_settled": false, "no_atom_moved_in_this_functional": true, "nearest_atoms_Å": {"N": [1.88, 1.88, 1.89, 1.9]}, "guest_off_its_site_Å": 0.01, "largest_move_of_a_host_atom_Å": 0.03, "the_cell's_moment_μB": 0, "highest_filled_orbital": {"eV": -0.21, "percent_on_the_guest": 0}, "lowest_empty_orbital": {"eV": 5.03, "percent_on_the_guest": 15}}, "0": {"is_settled": false, "nearest_atoms_Å": {"N": [1.97, 2.0, 2.02, 2.03]}, "guest_off_its_site_Å": 0.17, "largest_move_of_a_host_atom_Å": 0.18, "percent_of_the_trapped_carrier_on_the_guest": 34}, "-1": {"is_settled": false, "nearest_atoms_Å": {"N": [2.0, 2.0, 2.02, 2.75]}, "guest_off_its_site_Å": 0.03, "largest_move_of_a_host_atom_Å": 0.87, "the_cell's_moment_μB": 0, "highest_filled_orbital": {"eV": 2.58, "percent_on_the_guest": 36}, "lowest_empty_orbital": {"eV": 5.26, "percent_on_the_guest": 12}}}}, "HSE06": {"moments_and_shares": "Hirshfeld's and Voronoi's, in our DFT code", "nearest_atoms_of_the_replaced_atom_Å": {"N": [1.88, 1.88, 1.89, 1.9]}, "by_charge": {"+1": {"is_settled": false, "nearest_atoms_Å": {"N": [1.86, 1.86, 1.87, 1.87]}, "guest_off_its_site_Å": 0.01, "largest_move_of_a_host_atom_Å": 0.03, "the_cell's_moment_μB": 0, "highest_filled_orbital": {"eV": -0.22, "percent_on_the_guest": 0}, "lowest_empty_orbital": {"eV": 5.93, "percent_on_the_guest": 7}}, "-1": {"is_settled": false, "nearest_atoms_Å": {"N": [1.99, 1.99, 2.01, 2.76]}, "guest_off_its_site_Å": 0.04, "largest_move_of_a_host_atom_Å": 0.89, "the_cell's_moment_μB": 0, "highest_filled_orbital": {"eV": 2.69, "percent_on_the_guest": 33}, "lowest_empty_orbital": {"eV": 6.0, "percent_on_the_guest": 12}}}}, "DD-RSH-CAM": {"moments_and_shares": "Hirshfeld's and Voronoi's, in our DFT code", "nearest_atoms_of_the_replaced_atom_Å": {"N": [1.88, 1.88, 1.89, 1.9]}, "by_charge": {"+1": {"nearest_atoms_Å": {"N": [1.85, 1.86, 1.86, 1.87]}, "guest_off_its_site_Å": 0.01, "largest_move_of_a_host_atom_Å": 0.03, "the_cell's_moment_μB": 0, "highest_filled_orbital": {"eV": -0.22, "percent_on_the_guest": 0}, "lowest_empty_orbital": {"eV": 6.81, "percent_on_the_guest": 5}}, "-1": {"nearest_atoms_Å": {"N": [1.98, 1.98, 2.0, 2.79]}, "guest_off_its_site_Å": 0.02, "largest_move_of_a_host_atom_Å": 0.9, "the_cell's_moment_μB": 0, "highest_filled_orbital": {"eV": 2.89, "percent_on_the_guest": 35}, "lowest_empty_orbital": {"eV": 6.88, "percent_on_the_guest": 10}}}}}, "structure": {"host": {"relaxed_in": "r²SCAN", "relaxed_by": "our DFT code", "cell": {"a": 10.019, "b": 6.231, "c": 7.364, "beta": 132.87}, "sites": [["Ga", "2a", 0, 0, 0], ["Al", "2a", 0.0854, 0, 0.6667], ["Al", "2a", 0.5012, 0, 0.0005], ["Al", "2a", 0.5827, 0, 0.666], ["Al", "4b", 0.2511, 0.2502, 0.5008], ["Al", "4b", 0.3348, 0.2494, 0.1681], ["N", "2a", 0.3109, 0, 0.0007], ["N", "2a", 0.3929, 0, 0.6667], ["N", "2a", 0.8052, 0, 1], ["N", "2a", 0.8928, 0, 0.6602], ["N", "4b", 0.0613, 0.2506, 0.5008], ["N", "4b", 0.1471, 0.2548, 0.1709]], "starting_structure": "an ordered model of a disordered alloy, made by putting other elements into a structure from the Materials Project or the Crystallography Open Database and relaxing it with the learned potential PET-OMat"}, "defect_in_r²SCAN": {"supercell_vectors_Å": [[-5.009, -6.231, -5.396], [5.009, -6.231, 5.396], [-5.01, -6.231, 5.398]], "the_16_nearest_atoms_from_the_guest_by_charge_Å": {"+1, not settled": [["N", 0.62, 0.03, -1.78], ["N", 0.63, 1.55, 0.86], ["N", 0.6, -1.55, 0.89], ["N", -1.9, 0.0, 0.0], ["Al", -2.5, -1.58, 0.91], ["N", 3.11, -0.01, 0.0], ["Al", -2.52, 0.0, -1.82], ["Al", 2.53, -1.56, 0.9], ["Al", 2.54, -0.01, -1.8], ["Al", -2.53, 1.58, 0.91], ["Al", 2.56, 1.56, 0.9], ["Al", 0.0, 3.13, -0.01], ["Ga", -0.01, 1.55, 2.72], ["Al", 0.0, 1.58, -2.71], ["Al", 0.0, -1.56, 2.72], ["Al", 0.0, -3.14, -0.01]], "0, not settled": [["N", 0.64, 0.02, -1.87], ["N", 0.77, 1.7, 0.73], ["N", 0.73, -1.72, 0.77], ["N", -2.02, 0.0, -0.2], ["Ga", 0.05, 1.55, 2.53], ["Al", 0.06, -1.57, 2.53], ["Al", -2.47, -1.58, 0.73], ["Al", -2.5, 1.57, 0.73], ["Al", 2.6, -1.6, 0.74], ["Al", 2.63, 1.58, 0.74], ["Al", 0.05, 3.16, -0.17], ["N", 3.17, -0.01, -0.14], ["Al", 0.05, -3.18, -0.16], ["Al", 2.56, -0.01, -1.92], ["Al", -2.5, 0.0, -2.0], ["Al", 0.04, 1.55, -2.84]], "-1, not settled": [["N", 0.79, 1.62, 0.88], ["N", 0.77, 0.04, -1.85], ["N", 0.77, -1.62, 0.93], ["N", -2.75, 0.03, -0.02], ["Al", 0.04, -3.08, 0.0], ["Ga", 0.03, 1.57, 2.66], ["Al", 0.05, -1.55, 2.68], ["Al", 0.04, 3.09, 0.0], ["Ga", 0.03, -1.53, -2.71], ["Al", 0.05, 1.55, -2.71], ["Al", -2.58, -1.55, 0.89], ["Al", 2.64, -1.55, 0.88], ["Al", -2.62, 1.59, 0.89], ["Al", -2.61, 0.01, -1.83], ["Al", 2.64, 0.01, -1.79], ["Al", 2.67, 1.56, 0.88]]}}}, "notes": {"on all the methods": ["Charges from +1 to −3 were calculated, in a supercell of 64 atoms whose images lie 9.6 Å apart. There, at one mean-value k-point, away from Γ, VASP relaxed 103 defect structures with PBEsol, and then, with r²SCAN, the best at each charge that the defect held. A relaxation stops, often at its first step in the second functional, once it is predicted to gain under 4 meV more in the first or 8 meV in the second (16 after its first step), and that gain is counted. One that runs out of steps may have up to 50 meV left. The size correction (after Kumagai and Oba) uses a static permittivity of 8.0 to 9.3 by axis. Of the structures in PBEsol, 16 began from random distortions on the reported site, at charges of +1 and −1. Where PBEsol left other forms near the best there, the lowest few were relaxed in r²SCAN too. Last, seven in PBEsol began from the best structure of a nearby charge. That stage found no clearly lower state that is counted. Each of three sites of Al had its own search through the charges. The numbers here are for the site Al4, on which the defect costs least in r²SCAN, to within 0.05 eV, at a charge of 0. Of the five sites that Al has, only three were calculated.", "The levels on the other sites are only for information, and are from r²SCAN's energies in the first supercell, counted from HSE06's valence-band top. On Al5 it costs 0.01 eV more in mid-gap, and has (+1/0) at 4.46 eV; (0/−1) unsettled at 4.70 eV. On Al3 it costs 0.03 eV more in mid-gap, and has (+1/0) at 4.43 eV; (0/−1) unsettled at 4.66 eV.", "Only the nearest neighbours are listed, so longer bonds may be left out.", "An element's sites are numbered in the order in which the structure lists them.", "Every value leaves out spin–orbit coupling, which in r²SCAN hardly changes the host's gap.", "The host was relaxed with its symmetry kept. On a coarser k-mesh that both codes took, VASP's gap with the supercell's PAW files differs from our DFT code's in HSE06 by −0.008 eV (−0.2%), and in DD-RSH-CAM by −0.045 eV (−0.7%). The conduction-band bottom is set by our DFT code's gap, so depths below it from VASP's cells would change by as much against VASP's own.", "DD-RSH-CAM's share of exact exchange comes from the electronic permittivity in r²SCAN, and wasn't made self-consistent. Fitted to the screening in the random-phase approximation on r²SCAN's bands, its inverse range is 1.44 Å⁻¹.", "The search can still miss a lower structure. In 91 settled defects of a random sample, twelve further random starting structures at each charge that they held lowered the least energy at some Fermi level by over 0.1 eV in 11, in r²SCAN's first supercell. The median of those falls was 0.4 eV (17% of the gap), and the largest 1.9 eV. Counting unstable charges too, 27 of 424 states fell by over 0.1 eV. This record's values include no such further random structures.", "To scale any error here, 0.1 eV is 1.9% of this crystal's gap in HSE06. The tests and other runs of ours that the methods' notes cite mostly used earlier builds of the programs."], "on r²SCAN": ["Aligned by the mean electrostatic potential, HSE06's valence-band top lies 0.63 eV below r²SCAN's, and its conduction-band bottom 0.11 eV above r²SCAN's, whose gap is 4.48 eV with the supercell's settings. Unless it is said below, a deep level stays put while those edges move, so its depth changes by that edge's shift.", "With r²SCAN, VASP also relaxed the states that are stable or nearly so in a larger supercell, of 128 atoms whose images lie 11.8 Å apart, and corrected them likewise. That changed their energies by −0.01 eV at +1, −0.01 eV at 0 with the electron trapped and +0.17 eV at −1. The results include those changes, while the structures and the relaxation that follows a capture are the first cell's. Any other charge takes the change of the nearest one that was repeated without a trapped carrier. Counting from the valence-band top, the first cell alone gave (+1/0) at 4.50 eV; (0/−1) unsettled at 4.77 eV. Not all of that is settled.", "The charges' crossing (+1/−1) lies 4.73 eV above the valence-band top.", "At a charge of +1, it has 4 N at 1.89 Å, where Al had 4 N at 1.89 Å. At a charge of −1, it has 3 N at 2.01 Å, where Al had 4 N at 1.89 Å (of which 1 N is now 2.75 Å away), and one N atom has moved 0.9 Å away from the defect's site. At a charge of 0 the defect has the localised electron. 34% of its orbital is on one Ge, with 50% in all on three N nearby. The Ge's 4 bonds to N, of 1.89 Å, lengthen by between 0.09 and 0.13 Å.", "These energies put the crystal 2 meV per atom above its competing phases of other formulas, which is within the functional's error, so it is taken as level with them, which narrows the chemical potentials' range or fixes them.", "The following capture's numbers are only for information, and aren't settled, since the energy of one of its two charges isn't. At a charge of 0 the defect can capture a hole from the valence-band top, which frees 4.50 eV. The atoms then move, by 2.0 amu^½ Å in mass-weighted distance, and give 1.44 eV to phonons, so the emission peaks at 3.06 eV. Of that relaxation, 0.24 eV is the correction for the cell's size, mostly for the ions' polarisation beyond it. The motion and its forces are only those within the cell. By the forces that set off that motion, the phonons' mean energy is 71 meV, and so the Huang–Rhys factor is 20. That makes the band 0.75 eV wide at half its height in the cold, and 0.80 eV at 300 K. The two states' parabolas cross 1.6 eV up, which is the classical barrier to capture without light. Any error in HSE06's gap passes into these energies.", "At a charge of 0 the electron is loosely trapped. In our tests such ones came out up to 1.1 eV deeper than in HSE06, so that charge's energy and levels aren't settled.", "These numbers aren't settled, and are only for information. The charges that came out stable are +1, 0 and −1. With the Fermi level at the valence-band top, the formation energy came out at 2.56 eV at a charge of 0. A localised carrier's energy is from an orbital of the distorted cell without it, and moves with its band edge from r²SCAN to HSE06. Counted from the valence-band top, the runs put the level (+1/0) at 4.50 eV and the level (0/−1) at 4.95 eV.", "With the Fermi level at the valence-band top, the formation energy is 19.23 eV at a charge of −3. By these runs that charge is never stable, and in a larger cell the defect may not keep it.", "N₂ is taken as no richer than at 1000 K and 1 bar, and all else is at 0 K. With the Fermi level less than 1.94 eV above the valence-band top its energy is below zero, so it would form until it had pushed the Fermi level back.", "HSE06 often makes so wide a gap too narrow, by a few tenths of an eV or, in the widest, by over 2 eV, so levels may lie further from one edge or both than is given, and one just inside the true gap may be missed. The edges' error also passes into the formation energies of charged states, and of those with a shallow or localised carrier.", "The chemical potentials rest on energies at 0 K in r²SCAN, by our DFT code, of the elements, the host and any competing phases, each relaxed within its symmetry and searched for lower magnetic states in small cells. Those phases were picked from lists of known and predicted crystals by earlier calculations and learned potentials' estimates, so one may have been missed. Unmeasured cells that seem to be only the host with a little of the guest weren't counted."], "on HSE06": ["Our DFT code then relaxed the perfect cell and six of the defect's structures in HSE06, on the same lattice. The perfect cell's atoms moved by up to 0.01 Å, which gained 0.01 eV, and the defect's structures were given the same moves beforehand. The valence-band top and the gap of 5.23 eV are HSE06's by our DFT code for the crystal's own cell, whose atoms were relaxed likewise, but on a k-mesh and with its symmetry kept. That hardly changed the gap.", "At each structure's end our DFT code searched for a lower electronic state, with the net spin free. The atoms were held in that search, so it can miss a state that is lower only once they have moved. For the states that count it found none more than 0.03 eV lower.", "With r²SCAN, VASP also relaxed the states that are stable or nearly so in a larger supercell, of 128 atoms whose images lie 11.8 Å apart, and corrected them likewise. That changed their energies by −0.01 eV at +1, −0.01 eV at 0 and +0.17 eV at −1. HSE06 wasn't run in that cell, and its energies at those charges are given the same changes. Any other charge takes the change of the nearest one that was repeated without a trapped carrier. Where its own electron is spread and not trapped, that state takes the change of the one without it.", "As the Fermi level rises through the gap, the defect's charge seems to go from +1 to −1. (+1/−1) isn't settled: at a charge of 0, the study in r²SCAN, with self-interaction taken out, traps its electron, and the hybrid binds it less than that study does, and by under 0.6 eV if at all, starting from a structure from that study. Whatever that state's energy, the charges +1 and −1 cross 4.71 eV above the valence-band top and 0.52 eV below the conduction-band bottom, so the donor level is at least that deep. The charge of −1 may not be stable at all, since the state at a charge of 0 may lie lower.", "Counting from the valence-band top, the study from r²SCAN's energies, in the same gap, has (+1/0) at 4.50 eV; (0/−1) unsettled at 4.95 eV. That study's energy at a charge of 0 isn't plain r²SCAN's, whose self-interaction tends to spread a carrier. The trapped electron's energy is taken from its orbital, as calculated in the same structure without that carrier. Not all of that study's levels are settled.", "At a charge of +1, it has 4 N at 1.86 Å, where Al had 4 N at 1.89 Å. At a charge of −1, it has 3 N at 1.99 Å, where Al had 4 N at 1.89 Å (of which 1 N is now 2.76 Å away), and one N atom has moved 0.9 Å away from the defect's site.", "The defect's own relaxation in HSE06 gained 0.02 eV at +1, 0.02 eV at −1, 0.03 eV at −2 and 0.02 eV at −3. With self-interaction taken out, the study in r²SCAN traps an electron 0.73 eV from the conduction-band bottom, at a charge of 0. Methods can differ by half an eV or more on such a carrier, even on one structure.", "These further numbers aren't settled. A state at a charge of 0 isn't counted, since a carrier is bound less than in r²SCAN with its self-interaction taken out. If it is counted, then by HSE06's own states, at +1, 0, −1, −2 and −3, the metastable (+1/0) lies 0.10 eV below the conduction-band bottom.", "HSE06 often makes so wide a gap too narrow, by a few tenths of an eV or, in the widest, by over 2 eV, so levels may lie further from one edge or both than is given, and one just inside the true gap may be missed."], "on DD-RSH-CAM": ["Our DFT code then relaxed the perfect cell and six of the defect's structures in DD-RSH-CAM, on the same lattice. The perfect cell's atoms moved by up to 0.01 Å, which gained 0.00 eV, and the defect's structures were given the same moves beforehand. The valence-band top and the gap of 5.99 eV are DD-RSH-CAM's by our DFT code for the crystal's own cell, whose atoms were relaxed likewise, but on a k-mesh and with its symmetry kept. That hardly changed the gap. DD-RSH-CAM's share of exact exchange falls from 100% at short range to 23% at long range, which is the inverse of the crystal's electronic permittivity, and is half way between at 0.3 Å.", "At each structure's end our DFT code searched for a lower electronic state, with the net spin free. The atoms were held in that search, so it can miss a state that is lower only once they have moved. For the states that count it found none more than 0.03 eV lower.", "With r²SCAN, VASP also relaxed the states that are stable or nearly so in a larger supercell, of 128 atoms whose images lie 11.8 Å apart, and corrected them likewise. That changed their energies by −0.01 eV at +1, −0.01 eV at 0 and +0.17 eV at −1. DD-RSH-CAM wasn't run in that cell, and its energies at those charges are given the same changes. Any other charge takes the change of the nearest one that was repeated without a trapped carrier. Where its own electron is spread and not trapped, that state takes the change of the one without it.", "As the Fermi level rises through the gap, the defect's charge goes from +1 to −1. (+1/−1) lies 5.35 eV above the valence-band top and 0.64 eV below the conduction-band bottom. It takes more than one electron at once (negative U), and there the charge 0 lies 0.41 eV higher.", "Counting from the valence-band top, the study from r²SCAN's energies, in HSE06's gap of 5.2 eV, has (+1/0) at 4.50 eV; (0/−1) unsettled at 4.95 eV. That puts (+1/0) 0.73 eV below HSE06's conduction-band bottom. That study's energy at a charge of 0 isn't plain r²SCAN's, whose self-interaction tends to spread a carrier. The trapped electron's energy is taken from its orbital, as calculated in the same structure without that carrier. Not all of that study's levels are settled.", "At a charge of +1, it has 4 N at 1.86 Å, where Al had 4 N at 1.89 Å. At a charge of −1, it has 3 N at 1.98 Å, where Al had 4 N at 1.89 Å (of which 1 N is now 2.79 Å away), and one N atom has moved 0.9 Å away from the defect's site.", "At a charge of −3 it can rearrange, but the best such structure that was found misses being stable by 0.75 eV where it comes nearest: it has 2 N at 2.06 to 2.09 Å, where Al had 4 N at 1.89 Å (of which 2 N are now 2.56 to 2.88 Å away), and lies 0.4 Å off the site, and one N atom has moved 0.9 Å away from the defect's site.", "The defect's own relaxation in DD-RSH-CAM gained 0.02 eV at +1, 0.05 eV at 0, 0.03 eV at −1, 0.03 eV at −2 and 0.03 eV at −3. With self-interaction taken out, the study in r²SCAN traps an electron 0.73 eV from the conduction-band bottom, at a charge of 0. Methods can differ by half an eV or more on such a carrier, even on one structure.", "The following capture's numbers are only for information, and aren't settled, since one of its two states isn't counted as stable. At a charge of −1 the defect can capture a hole from the valence-band top, which frees 4.94 eV. The atoms then move, by 4.2 amu^½ Å in mass-weighted distance, and give 1.36 eV to phonons, so the emission peaks at 3.58 eV. Of that relaxation, 0.23 eV is the correction for the cell's size, mostly for the ions' polarisation beyond it. The motion and its forces are only those within the cell. By the forces that set off that motion, the phonons' mean energy is 61 meV, and so the Huang–Rhys factor is 22. That makes the band 0.68 eV wide at half its height in the cold, and 0.75 eV at 300 K. The two states' parabolas cross 2.4 eV up, which is the classical barrier to capture without light. Any error in DD-RSH-CAM's gap passes into these energies. This capture is at the level (0/−1), 4.94 eV above the valence-band top and 1.05 eV below the conduction-band bottom. That isn't among the levels above, since the state at a charge of 0 misses being stable by 0.41 eV where it comes nearest. In that state, with one unpaired electron and 64% of the atoms' spin on one Ge and three N, it has 4 N at 1.95 to 1.99 Å, where Al had 4 N at 1.89 Å."]}, "run_times": ["HSE06 single point, with a search for lower states, in our DFT code (64 atoms): 99 s on 8 vCPUs (AMD EPYC).", "HSE06 relaxation, with a search for lower states, in our DFT code, 7 runs (64 atoms): 53 to 905 s each on 8 vCPUs (AMD EPYC, Intel Xeon).", "HSE06 band edges of the host in our DFT code (16 atoms): 16 s on 16 vCPUs (AMD EPYC).", "HSE06 relaxation of the host's own cell in our DFT code (16 atoms): 155 s on 8 vCPUs (Intel Xeon).", "HSE06 band edges of the host in our DFT code (16 atoms): 84 s on 8 vCPUs (Intel Xeon).", "DD-RSH-CAM single point, with a search for lower states, in our DFT code, 2 runs (64 atoms): 124 to 284 s each on 8 vCPUs (AMD EPYC, Intel Xeon).", "DD-RSH-CAM relaxation, with a search for lower states, in our DFT code, 7 runs (64 atoms): 70 to 1,080 s each on 8 vCPUs (AMD EPYC, Intel Xeon).", "DD-RSH-CAM band edges of the host in our DFT code (16 atoms): 28 s on 16 vCPUs (AMD EPYC).", "DD-RSH-CAM relaxation of the host's own cell in our DFT code (16 atoms): 94 s on 8 vCPUs (AMD EPYC).", "DD-RSH-CAM band edges of the host in our DFT code (16 atoms): 79 s on 8 vCPUs (AMD EPYC).", "HSE06 single point of a reference in our DFT code, 2 runs (1 to 2 atoms): 12 to 21 s each on 8 vCPUs (AMD EPYC).", "r²SCAN single point, with a search for lower states, in our DFT code, 4 runs (64 atoms): 20 to 73 s each on 8 vCPUs (AMD EPYC, Intel Xeon).", "r²SCAN single point of a reference in our DFT code, 2 runs (1 to 2 atoms): 3 s each on 8 vCPUs (AMD EPYC)."]}